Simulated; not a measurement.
{"property": "hyperfine couplings of a paramagnetic defect, as ESR and ENDOR would see them", "host": "silicon", "formula": "Si", "defect": "Pt on a site of Si next to an interstitial C", "symbol": "Pt_Si–C_i", "charge": 1, "spin_S": "1/2", "method": "Every coupling is calculated by DFT, and not measured, in the plane-wave PAW program VASP 6.6.1 (a patched build), with the tensors as in Szász, Hornos, Marsman and Gali (Phys. Rev. B 88, 075202). Each is under its method's name: the screened hybrid HSE06; DD-PBE0, an unscreened hybrid with a share of 1/ε∞ = 0.089 of exact exchange (with ε∞ from HSE06 in our DFT code); the meta-GGA r²SCAN; or the GGA PBEsol. With less exact exchange a trapped carrier tends to spread further. The cell has 216 sites, on r²SCAN's lattice from our DFT code, with the Γ point alone, a cutoff of 400 eV and the PAW files C, Pt_pv and Si_GW. The starting structure and the spin came from an earlier search over sites, shapes and spins, in r²SCAN and HSE06 in our DFT code. HSE06 relaxed it at that spin, aiming at forces under 0.05 eV/Å. Each method was then made self-consistent at that one structure and spin, from HSE06's orbitals. To show the one k-point's error, which is probably smaller in the hybrids, PBEsol was also run on a 2×2×2 Monkhorst–Pack mesh. The contact term includes VASP's perturbative term for the core's polarisation at C and Pt, which VASP finds with a GGA's potential in every method. It leaves out the frozen core's polarisation at Si. The calculation is scalar-relativistic, with no spin–orbit coupling, and so has no g shift and no orbital term. It has no vibrations either. Nuclear spins, moments and abundances are from EasySpin's table, after Stone (IAEA INDC(NDS)-0658 and 0650).", "lab_check": "For transition-metal guests' own nuclei, the method missed its check against 28 measured couplings: HSE06's median error in a coupling's size was 39%, with 8 within 30%. DD-PBE0's was 39%, r²SCAN's 51% and PBEsol's 48%. Even the 16 d³ and d⁵ ions of V to Fe, which have little orbital moment, were all too small in size in HSE06, by 30 to 57%. The 5 d⁷ and d⁸ ions of Co, Ni and Cu, whose orbital term is left out, were all too large, by 15 to 216%. For nuclei other than transition-metal guests' own, the method passed its check against 73 measured couplings of 45 centres: HSE06's median error in a coupling's size was 7%, with 65 within 30%. DD-PBE0's was 7%, r²SCAN's 10% and PBEsol's 19%. HSE06's median error in 16 measured quadrupole couplings' sizes was 8%, and 58 of 71 centres had the point group of their source's model. Signs weren't checked, and many of the measured values were read from abstracts or from others' tables. Another 8 measured centres have no finished calculation.", "known_error": "In tests in HSE06 on a few centres, the largest coupling of the atom with the most spin changed by up to 7% in a cell twice as large (5 centres, in SiC, AlN, Si₃N₄ and HfO₂), by up to 3% with a higher cutoff and finer grids (9 centres), and by under 1% when relaxed further (10). In the first two of those tests, weaker couplings changed by up to 11% and 6%. All of those were at the Γ point. For five more centres in smaller cells of InGaZnO₄, In₂O₃ and ZnO, three of them at a mean-value point, the higher cutoff and finer grids changed none by over 4%. In narrower gaps the spin reaches further, and the errors are larger: for Se⁺ in Si, in PBEsol, 512 sites on a mesh changed the nearest Si's coupling by about 20%, and a weaker one by over a factor of two. Each PAW file was tested on a few small radicals or free ions, against all-electron X2C in PySCF in the same functional, with the coupling's operator by our own code. Each isotope below has VASP's error in a for the worst test with s-like spin, and for the worst with pure p or d spin, whose a comes from polarisation alone, where there was such a test. Those errors are percentages of the all-electron HSE06 value, and a positive one lies on the side away from zero. With p or d spin, much of r²SCAN's and PBEsol's difference from HSE06 in a is this error in the core's treatment, so b and the atoms' spins compare the functionals more fairly. The field gradients weren't tested in that way. Quadrupole couplings of B, Zn, Ga, Ge and In may be somewhat off. Searching 61 defects again, with three times the random moves, found a lower state at 7 of their 183 stable charges (4%).", "definitions": "Couplings are for H = S·A·I, with the state's whole spin S, and include the sign of the isotope's magnetic moment. The isotropic part a is the contact term. The axial part b is half of the dipolar principal value of largest size, so an axial tensor has a + 2b along its axis and a − b across it. At g = 2, 28.0 MHz splits a line by 1 mT. Vzz is the electric field gradient's principal value of largest size, and η is |Vxx − Vyy|/|Vzz|. In the methods other than HSE06, b and Vzz are from the principal values whose axes lie nearest to HSE06's. An atom's spin is the net spin, in electrons, of all the space that is nearer to it than to any other atom, so a vacancy's is shared among its neighbours. The parts by angular momentum are those within its PAW sphere, which misses much of a diffuse orbital and can take in some of a neighbour's. Places are in Å from the defect's middle. They and the axes are in the Cartesian frame of the primitive cell below. A small v is a vacancy.", "structure_in_HSE06": {"in_words": "One C lies between the sites, with 3 Si at 1.81 to 1.84 Å. One Pt lies 0.55 Å from a 4-fold site of Si, with 5 Si at 2.40 to 2.68 Å. Those two atoms are 3.61 Å apart. Of the host's other atoms, these have drawn apart: Si–Si from 2.36 to 3.37 Å.", "atoms_as_element_x_y_z_spin": ["C 1.23 1.23 0.47 0.56", "Pt -1.23 -1.23 -0.47 0.00", "Si 0.05 0.06 1.18 0.01", "Si 2.46 2.47 0.95 0.01", "Si 0.60 0.60 -1.14 0.01", "Si -0.27 -2.88 -1.93 0.01", "Si -2.88 -0.27 -1.93 0.01", "Si -2.80 -2.80 0.57 0.00", "Si 1.11 3.90 2.21 0.03", "Si 3.90 1.11 2.21 0.03", "Si -0.37 2.48 -2.12 0.04", "Si 2.48 -0.38 -2.12 0.04"]}, "spin_on_all_atoms_by_element": {"HSE06": {"C": 0.56, "Pt": 0.0, "Si": 0.43}, "DD-PBE0": {"C": 0.5, "Pt": 0.01, "Si": 0.49}, "r²SCAN": {"C": 0.55, "Pt": 0.01, "Si": 0.44}, "PBEsol": {"C": 0.42, "Pt": 0.01, "Si": 0.57}, "PBEsol on the mesh": {"C": 0.4, "Pt": 0.01, "Si": 0.59}}, "isotopes": {"¹³C": {"I": "1/2", "γ/2π_MHz/T": 10.708, "natural_abundance_percent": 1.07, "tests_on_radicals": {"with s-like spin": {"all_electron_a_in_HSE06_MHz": 288, "VASP's_error_percent": {"HSE06": 1, "r²SCAN": 9, "PBEsol": 5}}, "with pure p spin": {"all_electron_a_in_HSE06_MHz": 83.2, "VASP's_error_percent": {"HSE06": 5, "r²SCAN": 40, "PBEsol": 19}}, "VASP's_error_in_b_in_HSE06_percent": 3}}, "¹⁹⁵Pt": {"I": "1/2", "γ/2π_MHz/T": 9.292, "natural_abundance_percent": 33.832, "tests_on_radicals": {"with pure d spin": {"all_electron_a_in_HSE06_MHz": -1336, "VASP's_error_percent": {"HSE06": -17, "r²SCAN": -28, "PBEsol": 11}}, "VASP's_error_in_b_in_HSE06_percent": 4}}, "²⁹Si": {"I": "1/2", "γ/2π_MHz/T": -8.465, "natural_abundance_percent": 4.6832, "tests_on_radicals": {"with s-like spin": {"all_electron_a_in_HSE06_MHz": -416, "VASP's_error_percent": {"HSE06": 1, "r²SCAN": -5, "PBEsol": 2}}, "with pure p spin": {"all_electron_a_in_HSE06_MHz": -145, "VASP's_error_percent": {"HSE06": 3, "r²SCAN": -15, "PBEsol": 8}}, "VASP's_error_in_b_in_HSE06_percent": -1}}}, "about_the_shells": "No symmetry was imposed on the runs. The approximate point group has those of the crystal's operations that keep the nearby atoms within 0.07 Å (0.2 Å in a flexible network, if its bonds match), and the main spins and their couplings within 15%, in HSE06 or on a mesh if one was run. Spins and tensors are averaged over it, since the supercell and its k-point often have less symmetry than the defect. Where they split like nuclei by more than that, the group found is too low. A shell is the nuclei of one element that lie about as far from the defect's middle and whose principal values match within about 5% of the largest, by symmetry or by chance. Its values are their mean, and its place, neighbours and axis are those of one of them. Only the defect's own atoms, those with the most spin and the most strongly coupled are given, and none that lies nearly as close to the defect's image in the next cell. The values are for one frozen structure, whose spin can be gathered on fewer atoms than ESR finds. A real centre that hops or tunnels between like distortions shows their average, and one on another of the host's sites may differ.", "approximate_point_group": "Cs", "shells": [{"nucleus": "¹³C", "count": 1, "role": "the defect's own and the one with the most spin in HSE06", "place_Å": "1.23 1.23 0.47", "neighbours": "3 Si at 1.81 to 1.84 Å", "spin_on_each_atom": {"HSE06": 0.564, "DD-PBE0": 0.498, "r²SCAN": 0.552, "PBEsol": 0.417, "PBEsol on the mesh": 0.401}, "spin_in_its_sphere_in_HSE06": {"s": 0.018, "p": 0.283}, "isotropic_a_MHz": {"HSE06": 57.3, "DD-PBE0": 43.4, "r²SCAN": 102, "PBEsol": 34.8, "PBEsol on the mesh": 33.5}, "core's_part_of_a_in_HSE06_MHz": -58.8, "axial_b_MHz": {"HSE06": 49.0, "DD-PBE0": 44.0, "r²SCAN": 49.9, "PBEsol": 36.0, "PBEsol on the mesh": 34.8}, "principal_values_in_HSE06_MHz": [155, 9.46, 7.1], "axis_of_b_in_HSE06": "0.71 -0.71 0.00"}, {"nucleus": "¹⁹⁵Pt", "count": 1, "role": "the defect's own", "place_Å": "-1.23 -1.23 -0.47", "from_the_nearest_atom_with_the_most_spin_Å": 3.6, "neighbours": "5 Si at 2.40 to 2.68 Å", "spin_on_each_atom": {"HSE06": 0.004, "DD-PBE0": 0.007, "r²SCAN": 0.005, "PBEsol": 0.01, "PBEsol on the mesh": 0.013}, "spin_in_its_sphere_in_HSE06": {"p": 0.001, "d": -0.006}, "isotropic_a_MHz": {"PBEsol": -6.61, "PBEsol on the mesh": -10.8}, "core's_part_of_a_in_HSE06_MHz": 14.0, "axial_b_MHz": {"HSE06": 15.3, "DD-PBE0": 16.0, "r²SCAN": 15.0, "PBEsol": 17.5, "PBEsol on the mesh": 23.3}, "principal_values_in_HSE06_MHz": [-27.2, 22.9, -18.9], "axis_of_b_in_HSE06": "0.71 -0.71 0.00"}, {"nucleus": "²⁹Si", "count": 2, "place_Å": "2.48 -0.38 -2.12", "from_the_nearest_atom_with_the_most_spin_Å": 3.29, "neighbours": "4 Si at 2.32 to 2.36 Å", "spin_on_each_atom": {"HSE06": 0.043, "DD-PBE0": 0.044, "r²SCAN": 0.045, "PBEsol": 0.042, "PBEsol on the mesh": 0.042}, "spin_in_its_sphere_in_HSE06": {"s": 0.005, "p": 0.018, "d": 0.001}, "isotropic_a_MHz": {"HSE06": -44.2, "DD-PBE0": -43.3, "r²SCAN": -49.5, "PBEsol": -44.4, "PBEsol on the mesh": -36.1}, "axial_b_MHz": {"HSE06": -5.97, "DD-PBE0": -5.9, "r²SCAN": -5.99, "PBEsol": -5.42, "PBEsol on the mesh": -5.54}, "principal_values_in_HSE06_MHz": [-56.1, -38.5, -37.9], "axis_of_b_in_HSE06": "-0.52 0.50 0.69"}, {"nucleus": "²⁹Si", "count": 2, "place_Å": "1.11 3.90 2.21", "from_the_nearest_atom_with_the_most_spin_Å": 3.19, "neighbours": "4 Si at 2.34 to 2.36 Å", "spin_on_each_atom": {"HSE06": 0.034, "DD-PBE0": 0.035, "r²SCAN": 0.034, "PBEsol": 0.036, "PBEsol on the mesh": 0.034}, "spin_in_its_sphere_in_HSE06": {"s": 0.004, "p": 0.012, "d": 0.001}, "isotropic_a_MHz": {"HSE06": -36.3, "DD-PBE0": -34.0, "r²SCAN": -38.3, "PBEsol": -32.2, "PBEsol on the mesh": -28.1}, "axial_b_MHz": {"HSE06": -4.43, "DD-PBE0": -4.41, "r²SCAN": -4.35, "PBEsol": -4.28, "PBEsol on the mesh": -4.03}, "principal_values_in_HSE06_MHz": [-45.1, -32.4, -31.3], "axis_of_b_in_HSE06": "0.59 -0.56 -0.58"}, {"nucleus": "²⁹Si", "count": 1, "place_Å": "0.05 0.05 1.18", "from_the_nearest_atom_with_the_most_spin_Å": 1.81, "neighbours": "1 C at 1.81 Å, 3 Si at 2.34 to 2.44 Å and 1 Pt at 2.45 Å", "spin_on_each_atom": {"HSE06": 0.011, "DD-PBE0": 0.016, "r²SCAN": 0.007, "PBEsol": 0.02, "PBEsol on the mesh": 0.018}, "spin_in_its_sphere_in_HSE06": {"s": -0.004, "p": -0.013, "d": 0.014}, "isotropic_a_MHz": {"HSE06": 34.5, "DD-PBE0": 26.6, "r²SCAN": 33.3, "PBEsol": 19.3, "PBEsol on the mesh": 18.0}, "axial_b_MHz": {"HSE06": -1.58, "DD-PBE0": -1.21, "r²SCAN": -1.54, "PBEsol": -0.81, "PBEsol on the mesh": -0.83}, "principal_values_in_HSE06_MHz": [36.8, 35.3, 31.3], "axis_of_b_in_HSE06": "-0.30 -0.30 0.91"}, {"nucleus": "²⁹Si", "count": 1, "place_Å": "2.46 2.47 0.95", "from_the_nearest_atom_with_the_most_spin_Å": 1.81, "neighbours": "1 C at 1.81 Å and 3 Si at 2.34 to 2.39 Å", "spin_on_each_atom": {"HSE06": 0.011, "DD-PBE0": 0.017, "r²SCAN": 0.006, "PBEsol": 0.023, "PBEsol on the mesh": 0.023}, "spin_in_its_sphere_in_HSE06": {"s": -0.004, "p": -0.01, "d": 0.011}, "isotropic_a_MHz": {"HSE06": 30.3, "DD-PBE0": 23.6, "r²SCAN": 28.7, "PBEsol": 16.7, "PBEsol on the mesh": 15.5}, "axial_b_MHz": {"HSE06": 0.81, "DD-PBE0": 0.8, "r²SCAN": 0.99, "PBEsol": 0.9, "PBEsol on the mesh": 0.92}, "principal_values_in_HSE06_MHz": [31.9, 29.5, 29.5], "axis_of_b_in_HSE06": "0.54 0.54 0.65"}, {"nucleus": "²⁹Si", "count": 1, "place_Å": "0.60 0.60 -1.14", "from_the_nearest_atom_with_the_most_spin_Å": 1.84, "neighbours": "1 C at 1.84 Å, 3 Si at 2.33 to 2.44 Å and 1 Pt at 2.68 Å", "spin_on_each_atom": {"HSE06": 0.008, "DD-PBE0": 0.013, "r²SCAN": 0.003, "PBEsol": 0.017, "PBEsol on the mesh": 0.019}, "spin_in_its_sphere_in_HSE06": {"s": -0.003, "p": -0.009, "d": 0.011}, "isotropic_a_MHz": {"HSE06": 30.3, "DD-PBE0": 22.3, "r²SCAN": 23.5, "PBEsol": 14.2, "PBEsol on the mesh": 13.5}, "axial_b_MHz": {"HSE06": 0.67, "DD-PBE0": 0.69, "r²SCAN": 0.62, "PBEsol": 0.79, "PBEsol on the mesh": 0.97}, "principal_values_in_HSE06_MHz": [31.6, 30.1, 29.2], "axis_of_b_in_HSE06": "0.54 0.54 0.64"}, {"nucleus": "²⁹Si", "count": 2, "place_Å": "-1.70 1.19 2.24", "from_the_nearest_atom_with_the_most_spin_Å": 3.43, "neighbours": "4 Si at 2.34 to 2.37 Å", "spin_on_each_atom": {"HSE06": 0.028, "DD-PBE0": 0.029, "r²SCAN": 0.029, "PBEsol": 0.029, "PBEsol on the mesh": 0.024}, "spin_in_its_sphere_in_HSE06": {"s": 0.003, "p": 0.01}, "isotropic_a_MHz": {"HSE06": -22.2, "DD-PBE0": -21.3, "r²SCAN": -25.3, "PBEsol": -20.8, "PBEsol on the mesh": -15.8}, "axial_b_MHz": {"HSE06": -3.62, "DD-PBE0": -3.5, "r²SCAN": -3.66, "PBEsol": -3.3, "PBEsol on the mesh": -2.71}, "principal_values_in_HSE06_MHz": [-29.5, -18.9, -18.4], "axis_of_b_in_HSE06": "0.61 -0.54 -0.58"}], "agreement_between_methods": {"about": "Each is against HSE06. The overlap is 1 − Σ|s − s′|/Σ(|s| + |s′|) over all atoms, and is 1 where their spins are the same. The counts and the mean are over the shells above that have a principal value of 5 MHz or more in HSE06, and the mean is of the changes' sizes, in the principal value whose axis lies nearest to that of HSE06's largest.", "DD-PBE0": {"overlap_of_the_atoms'_spins": 0.93, "shells_with_the_same_sign_of_a": "8 of 8", "same_strongest_shell": true, "mean_change_in_the_largest_principal_value_percent": 12}, "r²SCAN": {"overlap_of_the_atoms'_spins": 0.97, "shells_with_the_same_sign_of_a": "8 of 8", "same_strongest_shell": true, "mean_change_in_the_largest_principal_value_percent": 11}, "PBEsol": {"overlap_of_the_atoms'_spins": 0.85, "shells_with_the_same_sign_of_a": "8 of 8", "same_strongest_shell": true, "mean_change_in_the_largest_principal_value_percent": 23}}, "host_crystal": {"space_group": "Fd-3m", "primitive_cell_Å": ["0.0000 2.7221 -2.7221", "-2.7221 -2.7221 0.0000", "0.0000 2.7221 2.7221"], "supercell_matrix": [[-3, -6, -3], [-3, 0, 3], [-3, 0, -3]], "nearest_image_Å": 16.3}, "run_times": ["a rough start in PBEsol or PBEsol+U, an HSE06 relaxation, and the couplings in HSE06 and then in the three other methods, and in PBEsol on a mesh, in VASP (217 atoms): 5,891 s on 32 vCPUs (AMD EPYC)."]}